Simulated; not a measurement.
{"formula": "Hf5TiZn4", "space_group": "P4/mmm", "property": "orbital make-up of the electronic states", "method": {"name": "r²SCAN, with Löwdin's projections of the states", "program": "our DFT code", "known_error": "In our tests on 61 crystals, our DFT code and VASP agreed within 0.05 eV on a centre and 1 point on a share nine times in ten, but another choice of orbitals often changes a share by 10 to 60% of itself, and typically moves a centre by 0.1 eV, or by 0.3 for an early metal's d and 0.7 for a metal's p."}, "notes": ["Our DFT code projects the states on free atoms' orbitals, made orthogonal by Löwdin's method, and our own script averages over energy, so counts and shares are approximate.", "A shell's centre is the mean energy of the middle 80% of its filled states, over all its element's atoms, and its marks are the means around their 10% and 90% points. Its count includes its share of the bonds, so a formally empty shell has one too.", "In our tests against measurement (in arXiv:1505.05245 and arXiv:2007.11150), r²SCAN put the d states of Zn and Cd 1.6 to 3.2 eV too high.", "Energies are from the Fermi level, and states are counted down to −17 eV. A shell may have gaps between its marks, so its centre is a mean and needn't be a level. Weight in a distant band can pull a mark far out, and the centre too.", "Densities of states are of both spins, and are converged to about 5%, except beside narrow peaks and in dips. Those at the Fermi level are averaged over about 0.1 eV, so beside a steep edge they take in its tail.", "The rest of the states lies in shells that aren't named, such as most elements' outer s, or in no orbital, as between the atoms. Most metals' empty p shells aren't projected on, so their neighbours' counts and shares take in part of that weight.", "These states are calculated without spin–orbit coupling, which would split Hf 5d."], "caution": "The crystal's structure or ground state is in some doubt; see the notes after the results.", "structure": {"cell": {"a": 3.295, "c": 16.766}, "sites": [["Hf", "1a", 0, 0, 0], ["Hf", "2g", 0, 0, 0.1949], ["Hf", "2g", 0, 0, 0.3933], ["Ti", "1d", 0.5, 0.5, 0.5], ["Zn", "2h", 0.5, 0.5, 0.0971], ["Zn", "2h", 0.5, 0.5, 0.2935]], "relaxed_in": "r²SCAN", "starting_structure": "a calculated one from the Alexandria database"}, "values": {"filled_shells": {"Hf 5d": {"electrons_per_atom": 3.5, "centre_eV": -1.78, "lower_mark_eV": -5.1, "upper_mark_eV": -0.3}, "Ti 3d": {"electrons_per_atom": 2.9, "centre_eV": -1.04, "lower_mark_eV": -2.4, "upper_mark_eV": -0.2}, "Zn 3d": {"electrons_per_atom": 9.9, "centre_eV": -7.33, "lower_mark_eV": -7.6, "upper_mark_eV": -7.1}}, "states_at_the_fermi_level_per_eV_per_atom": 0.57, "mean_states_per_eV_per_atom_in_ranges_from_the_fermi_level": {"−1.5 to 0 eV": 0.86, "−0.3 to 0 eV": 0.8, "0 to 0.3 eV": 0.38, "0 to 1.5 eV": 0.62}, "shares_at_the_fermi_level_percent": {"Hf 5d": 62, "Ti 3d": 18, "Zn 3d": 1, "the rest": 19}, "states_at_the_fermi_level_per_eV_per_atom_of_its_element": {"Hf 5d": 0.71, "Ti 3d": 1.03, "Zn 3d": 0.011}}, "ground_state": {"method": "r²SCAN", "program": "our DFT code", "energy_above_hull_meV_per_atom": 39, "magnetic_order": "antiferromagnetic"}, "notes_on_the_results": {"notes": ["Within 1.5 eV of the Fermi level the density of states, per eV and atom and averaged over about 0.1 eV, is highest (1.25) at −0.65 eV. It stays above half of that from −1.13 to −0.03 eV. Within 1.5 eV of the Fermi level it is lowest (0.29) at +0.25 eV.", "The remaining notes are on the crystal's structure and ground state.", "Only some starts reach its moments, and DFT often gives such a metal moments that the real one lacks, so this one's may not be real."]}, "run_times": {"this_property": ["Our DFT code, r²SCAN single point with density of states (40 atoms, 8×8×8 k-mesh, 14×14×14 k-mesh for the density of states, spin-polarised): 57 min on 16 vCPUs (Intel Xeon)."]}}